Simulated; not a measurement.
{"formula": "Tl(HF)2(AsF6)", "space_group": "C2/m", "property": "effective masses", "method": {"name": "r²SCAN without spin–orbit coupling or phonons, as the bare bands' conductivity masses, averaged over each edge's carriers at 300 K", "program": "The DFT code and BoltzTraP2 26.3.1", "known_error": "In our tests against HSE06 with spin–orbit coupling, r²SCAN's mean masses were 8% off for the electrons of 12 semiconductors and 13% off for the holes of nine, which were mostly too light."}, "notes": ["A carrier's mass is the harmonic mean over directions.", "The distance to the next band is the least at one k-point, among the states within 0.1 eV of the edge.", "Spin–orbit coupling on its heavy atoms can change the masses markedly.", "Coordinates of k are in the reciprocal axes of the conventional cell.", "The remaining notes are on the crystal's structure and ground state.", "Without spin–orbit coupling, the gap in r²SCAN of a halide of Tl or Pb is typically about 10% too narrow."], "structure": {"cell": {"a": 8.645, "b": 5.345, "c": 7.758, "beta": 102.53}, "sites": [["Tl", "2a", 0, 0, 0], ["As", "2c", 0, 0, 0.5], ["H", "4i", 0.2945, 0, 0.7612], ["F", "4i", 0.2077, 0, 0.5524], ["F", "4i", 0.3205, 0, 0.8867], ["F", "8j", 0.0003, 0.2276, 0.3405]], "relaxed_in": "r²SCAN", "starting_structure": "a calculated one from the Alexandria database"}, "values": {"electron_mass_mₑ": 1.0, "electron_masses_by_direction_mₑ": {"at 7° from c": 0.88, "along b": 1.1, "at 7° from the normal to the bc plane": 1.2}, "electron_density_of_states_mass_mₑ": 1.0, "effective_density_of_conduction_states_at_300_K_per_cm3": 2.6e+19, "conduction_bottom_at": "zone-boundary point k = (0, 0, 0.5)", "distance_to_the_next_conduction_band_eV": 1.75, "hole_mass_mₑ": 2.7, "hole_masses_by_direction_mₑ": {"at 2° from c": 1.5, "along b": 2.8, "at 2° from the normal to the bc plane": 12}, "hole_density_of_states_mass_mₑ": 5.8, "effective_density_of_valence_states_at_300_K_per_cm3": 3.5e+20, "valence_top_at": "near k = (0, 0.6, 0.5)", "distance_to_the_next_valence_band_eV": 1.1}, "ground_state": {"method": "r²SCAN", "program": "dft", "energy_above_hull_meV_per_atom": 28, "magnetic_order": "none"}, "run_times": {"this_property": ["r²SCAN single point with band energies, 2 runs (12 atoms, 63 k-points): 7 s (bands at 1 k-point) and 12 s (bands at 88 k-points) on 4 vCPUs (Intel Xeon).", "r²SCAN single point with band energies, 4 runs (12 atoms, 63 k-points): from 9 s (bands at 320 k-points) to 12 s (bands at 267 k-points) on 16 vCPUs, summing to 43 s.", "BoltzTraP2, band interpolation and Boltzmann transport (12 atoms, 2 bands, 596 irreducible k-points): 5 s on 4 vCPUs (Intel Xeon).", "Together these used 13 vCPU-minutes."]}}